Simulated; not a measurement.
{"formula": "Mg2Ru7O18", "space_group": "P-1", "property": "magnetic moments under pressure", "method": {"name": "r²SCAN, from cells of slightly less and more volume with the shape and atoms relaxed, at 0 K", "program": "dft", "known_error": "In our tests of r²SCAN on three strongly magnetic metals, the net moment's fall with pressure was within 12% of the measured one in two of them, but three times too small in YFe₂, and in 29 crystals whose d ln m/d ln V was 1 or more, another meta-GGA found no magnetic order in half, and typically differed by a factor of two in the rest."}, "notes": ["The remaining notes are on the crystal's structure and ground state.", "Without a U, r²SCAN can turn an insulating oxide or halide with moments into a metal.", "r²SCAN can give a metal moments that are too large, or that the real one lacks, and can choose the wrong order."], "caution": "The crystal's structure or ground state is in some doubt; see the notes after the results.", "structure": {"cell": {"a": 6.594, "b": 6.993, "c": 7.544, "alpha": 91.48, "beta": 97.14, "gamma": 115.72}, "sites": [["Mg", "2i", 0.417, 0.6754, 0.0201], ["Ru", "1a", 0, 0, 0], ["Ru", "2i", 0.1661, 0.3768, 0.6945], ["Ru", "2i", 0.2213, 0.8842, 0.6939], ["Ru", "2i", 0.3775, 0.2847, 0.3806], ["O", "2i", 0.0606, 0.2624, 0.9077], ["O", "2i", 0.0777, 0.1356, 0.2473], ["O", "2i", 0.0955, 0.748, 0.4637], ["O", "2i", 0.1578, 0.6252, 0.8094], ["O", "2i", 0.2682, 0.1624, 0.598], ["O", "2i", 0.3079, 0.0387, 0.932], ["O", "2i", 0.3218, 0.5174, 0.4852], ["O", "2i", 0.484, 0.0876, 0.3187], ["O", "2i", 0.4998, 0.4733, 0.1784]], "relaxed_in": "r²SCAN", "starting_structure": "a guess, made by putting other elements into another crystal's structure, and relaxing or resizing it with learned potentials"}, "values": {"log_moment_slope_with_log_volume": 0.5, "hydrostatic_bulk_modulus_GPa": 119}, "ground_state": {"method": "r²SCAN", "program": "dft", "energy_above_hull_meV_per_atom": 122, "magnetic_order": "antiferromagnetic"}, "notes_on_the_results": {"notes": ["With 2% less and more volume (steps of 0.02 in ln V), and the shape and atoms relaxed, in the same magnetic order, the pressure changes by +2.46 and −2.32 GPa, which is a bulk modulus of 119 GPa. Each 1% of volume changes a by 0.39%, b by 0.25% and c by 0.20%, and the angles too.", "The integral of the spin density's size, which is 0.41 μB per atom, changes by −1.07% when squeezed and by +0.94% when stretched, so d ln m/d ln V is 0.50.", "The remaining notes are on the crystal's structure and ground state.", "The ground state leaves out spin–orbit coupling, which is strong on Ru, and can change or remove the moments, and with them the order and any gap."]}, "run_times": {"this_property": ["r²SCAN relaxation in a fixed cell, 9 runs (54 atoms, 175 k-points, spin-polarised): from 3.1 min (8 steps) to 5.9 min (7 steps) on 16 vCPUs (AMD EPYC), summing to 40 min."]}}